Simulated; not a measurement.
{"formula": "Eu2AmMoO6", "space_group": "P-1", "property": "plasma frequency and Fermi velocity", "method": {"name": "r²SCAN+U (U = 2.7 eV on Mo)", "program": "The DFT code and BoltzTraP2 26.3.1", "known_error": "In our tests on 28 metals, its plasma frequencies missed the measured ones by 13% in the median and were mostly too high, most of all in the magnets Fe and FeSn, at 1.7 and 2.6 times the measured."}, "notes": ["BoltzTraP2 interpolated the bands from 2052 irreducible k-points. The sums over the Fermi surface are at 300 K, without spin–orbit coupling. The plasma frequency is Drude's, unscreened. All electrons are taken to have one mean free path λ, which isn't calculated. Correlations that make electrons heavier are left out.", "In reality an actinide's 5f bands are much changed by spin–orbit coupling and by correlation, which are left out, so these figures are only a rough guide wherever those bands reach the Fermi level.", "These figures depend on the U, and this method can leave a real Mott insulator metallic.", "These are the figures of the magnetic order that is given, and can change much with that order.", "The remaining notes are on the crystal's structure and ground state.", "Nearly all the compounds of Am from which the hull is built are copies of like elements' compounds, so a missing competing phase is likelier than usual.", "r²SCAN can make the volume of a compound of divalent Eu 5% too small.", "A partly filled 5f shell has several states in r²SCAN, and a calculation can end in one that is up to 0.1 eV per atom above the lowest, with another gap and another ranking of the magnetic orders. In our tests against measurement, r²SCAN bound trivalent americium too weakly, by about 0.8 eV for each Am atom, and tetravalent by 0.4. So it can make americium divalent where it really isn't.", "The ground state's moments on americium are the spins alone, without the orbital moments that spin–orbit coupling brings. In trivalent americium, the usual kind, the orbital moment cancels the spin, so americium may really have no moment.", "r²SCAN+U can choose the wrong magnetic order, or give one to a crystal that really has none.", "With a U, an order of the d orbitals can distort a crystal far more than it really does."], "caution": "Some of these results are doubtful; see the notes after them.", "structure": {"cell": {"a": 5.733, "b": 5.825, "c": 5.902, "alpha": 90.69, "beta": 118.99, "gamma": 119.18}, "sites": [["Eu", "2i", 0.4879, 0.2597, 0.7193], ["Am", "1a", 0, 0, 0], ["Mo", "1g", 0, 0.5, 0.5], ["O", "2i", 0.1398, 0.8166, 0.3502], ["O", "2i", 0.1431, 0.3337, 0.3226], ["O", "2i", 0.4584, 0.711, 0.8461]], "relaxed_in": "r²SCAN+U (U = 2.7 eV on Mo)", "starting_structure": "a guess, made by putting other elements into another crystal's structure, with its cell estimated from like compounds, by learned potentials and a fit to DFT's volumes"}, "values": {"plasma_frequency_eV": 0.66, "rms_fermi_velocity_1e5_m_per_s": 0.56, "resistivity_times_mean_free_path_1e-16_ohm_m2": 71.0, "lowest_plasma_frequency_eV": 0.44, "highest_plasma_frequency_eV": 0.92, "resistivity_times_mean_free_path_along_best_axis_1e-16_ohm_m2": 41.2, "resistivity_times_mean_free_path_along_worst_axis_1e-16_ohm_m2": 125, "spin_polarisation_of_current_percent": 100}, "ground_state": {"method": "r²SCAN+U", "program": "dft", "energy_above_hull_meV_per_atom": 76, "magnetic_order": "ferromagnetic"}, "notes_on_the_results": {"notes": ["The plasma frequency is 0.92 eV at 18° from [110], 0.51 at 10° from [1−10] and 0.44 at 14° from c, with a root mean square of 0.66.", "The resistivity times λ is 41.2 × 10⁻¹⁶ Ω m² at 17° from [110], 100 at 10° from [1−10] and 125 at 15° from c, with a harmonic mean of 71.0.", "The mean plasma frequency is 0.66 eV for the majority spin and 0.00 eV for the minority spin, which add in squares. In these sums the two spins have 0.77 and 0.00 states per eV and atom. With one relaxation time, the current's spin polarisation is 100%, in favour of the majority spin.", "r²SCAN+U puts europium's filled 4f states too high, so the real crystal may be a semiconductor, with no Fermi surface.", "The remaining notes are on the crystal's structure and ground state.", "The crystal's relaxation began in space group I4/m with 10 atoms in the primitive cell, and didn't keep that symmetry.", "One compound that might be among its lowest competing phases, Eu₄Mo₄O₁₁ (from the Materials Project, space group Pbam, with 76 atoms in its primitive cell), went uncalculated, so the energy above the hull may be too low.", "r²SCAN puts europium's filled 4f states too high, which often closes a gap, and then makes its magnetic order unreliable. In that functional the crystal's electrons nearly fill whole bands, so the real one may well be a semiconductor. r²SCAN puts the filled 5f levels of americium too high and the empty ones too low, which can close a gap, and then makes its magnetic order unreliable."]}, "run_times": {"this_property": ["r²SCAN+U single point with band energies, 9 runs (10 atoms, 720 k-points, spin-polarised): from 3.4 min (bands at 320 k-points) to 13 min (bands at 513 k-points) on 16 vCPUs (Intel Xeon), summing to 58 min.", "BoltzTraP2, band interpolation and Boltzmann transport, 3 runs (10 atoms, 11 bands): from 6 s (260 irreducible k-points) to 22 s (2,052 irreducible k-points) on 4 vCPUs, summing to 35 s.", "Together these used 16 vCPU-hours."]}}